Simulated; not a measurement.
{"formula": "C13H17BO3", "space_group": "P-1", "property": "band gap under pressure", "method": {"name": "r²SCAN+rVV10, from cells of slightly less and more volume with the shape and atoms relaxed, at 0 K", "program": "dft", "known_error": "In our tests of r²SCAN on nine mostly stiff crystals without moments, the gap's dE/d ln V was on average 1.0 eV from the measured one and its dE/dP 7 meV per GPa, though a soft crystal's error per GPa can be many times that."}, "notes": ["Its molecules, chains or layers are only weakly bound to one another, so the modulus, and any slope per GPa, is rough.", "The remaining notes are on the crystal's structure and ground state.", "In a crystal of molecules, the gap in r²SCAN+rVV10 was typically 35 to 45% narrower than by G₀W₀ in our tests."], "caution": "Some of these results are doubtful; see the notes after them.", "values": {"gap_slope_with_pressure_meV_per_GPa": -66.7, "gap_slope_with_log_volume_eV": 0.56, "least_direct_gap_slope_with_log_volume_eV": 0.52, "hydrostatic_bulk_modulus_GPa": 8.4}, "structure": {"cell": {"a": 6.433, "b": 9.606, "c": 10.249, "alpha": 104.66, "beta": 95.54, "gamma": 90.3}, "sites": [["C", "2i", 0.0052, 0.1675, 0.469], ["C", "2i", 0.0134, 0.5316, 0.7038], ["C", "2i", 0.0598, 0.3575, 0.3499], ["C", "2i", 0.0754, 0.7187, 0.5925], ["C", "2i", 0.256, 0.0497, 0.8477], ["C", "2i", 0.2241, 0.4948, 0.701], ["C", "2i", 0.2861, 0.6842, 0.5899], ["C", "2i", 0.313, 0.2724, 0.0371], ["C", "2i", 0.3312, 0.2059, 0.8875], ["C", "2i", 0.2725, 0.73, 0.0434], ["C", "2i", 0.3581, 0.5725, 0.6435], ["C", "2i", 0.3821, 0.8886, 0.2725], ["C", "2i", 0.4472, 0.7682, 0.1576], ["H", "2i", 0.0922, 0.5274, 0.2515], ["H", "2i", 0.1144, 0.8955, 0.4976], ["H", "2i", 0.1003, 0.041, 0.8796], ["H", "2i", 0.1524, 0.2589, 0.0584], ["H", "2i", 0.2214, 0.3265, 0.3488], ["H", "2i", 0.1304, 0.7055, 0.0843], ["H", "2i", 0.2484, 0.0056, 0.7385], ["H", "2i", 0.2344, 0.8559, 0.3016], ["H", "2i", 0.3613, 0.9849, 0.8965], ["H", "2i", 0.2424, 0.8199, -0.0024], ["H", "2i", 0.3538, 0.3873, 0.066], ["H", "2i", 0.3085, 0.6369, 0.9641], ["H", "2i", 0.3907, 0.7435, 0.5445], ["H", "2i", 0.4149, 0.2202, 0.1008], ["H", "2i", 0.3568, 0.9881, 0.2411], ["H", "2i", 0.5201, 0.5425, 0.6407], ["H", "2i", 0.502, 0.0897, 0.6391], ["B", "2i", 0.313, 0.3751, 0.7659], ["O", "2i", 0.1898, 0.141, 0.4842], ["O", "2i", 0.1922, 0.284, 0.8118], ["O", "2i", 0.4772, 0.642, 0.2114]], "relaxed_in": "r²SCAN+rVV10", "starting_structure": "a measured one from the Crystallography Open Database"}, "ground_state": {"method": "r²SCAN+rVV10", "program": "dft", "energy_above_hull_meV_per_atom": 165, "band_gap_eV": 2.94, "magnetic_order": "none"}, "notes_on_the_results": {"notes": ["With 2% less and more volume (steps of 0.02 in ln V), and the shape and atoms relaxed, the pressure changes by +0.18 and −0.15 GPa, which is a bulk modulus of 8.4 GPa. Each 1% of volume changes a by 0.41%, b by 0.36% and c by 0.18%, and the angles too.", "The r²SCAN+rVV10 gap changes by −11 meV when squeezed and by +11 meV when stretched, so dE/d ln V is 0.56 eV and dE/dP is −66.7 meV per GPa.", "The least direct gap changes by −10 meV when squeezed and by +11 meV when stretched, so its dE/d ln V is 0.52 eV and its dE/dP is −62.7 meV per GPa.", "A slope of under 1 eV in the volume is within the method's error, so even its sign is unsure.", "The remaining notes are on the crystal's structure and ground state.", "Its volume ends 8% smaller than in the measured structure from which it began. The calculation leaves out thermal and zero-point expansion."]}, "run_times": {"this_property": ["r²SCAN+rVV10 relaxation in a fixed cell, 11 runs (68 atoms, 72 k-points): from 28 s (6 steps) to 2.6 min (8 steps) on 16 vCPUs, summing to 18 min.", "r²SCAN+rVV10 single point with band energies, 3 runs (68 atoms, bands at 51 k-points): from 9 s (18 k-points) to 23 s (16 k-points) on 16 vCPUs, summing to 42 s.", "Together these used 5.1 vCPU-hours."]}}